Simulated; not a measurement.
{"fragment": "Ru(CH2CHCH2)(cod)", "formula": "RuC11H17", "abbreviations": {"cod": "1,5-cyclooctadiene, C8H12"}, "face": "Ru(0001)", "about": "Part of a network of reactions for the thermal atomic layer deposition of Ru on itself. The slab was cut from the crystal at rev-vdW-DF2's lattice (a = 2.711, c = 4.276 Å), and is 6.4 Å thick, with its lowest 50% of atoms held. In rev-vdW-DF2's tests of this slab with Cl, CO and an adatom, a finer k-mesh than the energies' moved an energy of adsorption by up to 0.01 eV (0.5%), a wider cell (where the site was the same) by 0.01 eV (0.6%), and more held layers by 0.07 eV (3.3%), where the percentages are of those energies' mean size.", "method": "Plane-wave PAW DFT. rev-vdW-DF2 made the structures and vibrations, from starts that learned potentials proposed, and r²SCAN+rVV10, optB88-vdW and RPBE are single points on those structures. optB88-vdW is close kin to rev-vdW-DF2, so their agreement shows little, and RPBE has no dispersion, so it binds large fragments too weakly. A star marks what is adsorbed. Each fragment is alone in its cell on a clean face, where a film that grows is crowded and rough. Energies are electronic, with no zero-point energy unless they say so. The slab is Ru100, with its lowest 50 atoms held, in a cell of 1.59 nm² by 25 Å, with a dipole correction. Its k-mesh is 2×2 shifted for structures and 3×3 shifted for energies, which are extrapolated from a Gaussian smearing of 0.2 eV. Each energy had a search for lower electronic states. rev-vdW-DF2's also tested for a magnet, and the other methods have spin only where it found one. Free molecules and solids were relaxed in rev-vdW-DF2 too, in cells and meshes of their own, and each method has one cutoff for them and the slab. Atoms count as bonded within 1.22 times the sum of their covalent radii plus 0.1 Å, and hollows of different stacking aren't told apart. Wavenumbers are with the slab held still, so by the reduced mass the stretch of a bond to one of its atoms is too low, by up to about half where that atom is much the lighter.", "search": "The learned potential PET-MAD relaxed 112 starts, which were made by docking it at random sites. It then tried 96 changes to the lowest. Another learned potential relaxed 144 more starts. DFT relaxed 4 of the proposed structures.", "known_errors": ["Against 9 binding energies of H, O and small molecules on Ru, Rh and Ir, derived from measurements, the mean absolute error was 0.33 eV (29% of the mean size) in rev-vdW-DF2, 0.49 (43%) in r²SCAN+rVV10, 0.33 (29%) in optB88-vdW and 0.29 (25%) in RPBE. In rev-vdW-DF2, all of them were too strong. RPBE's error is mostly that of NH₃ and two alkanes, which it binds too weakly or not at all. In rev-vdW-DF2, 7 differences between them of over 0.2 eV (0.61 on average) were 25% off, and 100% had the right sign. So rev-vdW-DF2 missed our pass mark (0.2 eV and 25%, with differences under 50% off and 85% right in sign). Trends between faces are barely tested. No measured case had a halogen, a precursor or a large ligand, or was on Mo or a compound.", "In all 26 whole reactions that were checked against tabulated enthalpies (of metal halides, carbonyls and RuO₄), all four methods put the way from the gaseous precursor to the film too far uphill, by a mean 1.6 to 1.9 eV a molecule (47% to 57% of the mean size). Their spread doesn't show this error, and how it's shared among the steps is unknown.", "A random 75 early fragments were searched again, about three times as hard and from another seed. In rev-vdW-DF2 that found a state over 0.1 eV lower (3% of a mean formation energy) in 6 of them, by at most 0.8 eV. The larger ones among them had had about 50 to 65 starts on PET-MAD, where later ones have 112."], "first_starts_that_became_something_else_on_PET-MAD": {"RuH(cyclo[CCH2CH2CHCHCH2CH2CH])(CH2CHCH2)*": 5, "Ru(CH2CHCH)(cod)* + H*": 2, "Ru(CH2CHCH2)* + cod*": 1, "RuH2(cyclo[CCH2CH2CHCHCH2CH2CH])(CH2CHCH)*": 1, "others": 2}, "formation_energy_eV": {"reaction": "Ru(solid) + 11 CH4(g) → Ru(CH2CHCH2)(cod)* + 13.5 H2(g)", "rev-vdW-DF2": 9.12, "r²SCAN+rVV10": 9.94, "optB88-vdW": 9.26, "RPBE": 13.25, "range": "4.13 eV, 40% of their mean size (0.82 eV without RPBE)", "signs": "agree"}, "in_rev-vdW-DF2": {"bonded": "Ru to 3 Ru; C to 2 Ru; H to 1 Ru; C to 1 Ru (×2)", "bonds_to_the_slab_Å": {"Ru1–Ru(s)": [2.51, 2.55, 2.89], "C2–Ru(s)": [2.26, 2.39], "H4–Ru(s)": [2.01], "C5–Ru(s)": [2.14], "C7–Ru(s)": [2.17]}, "own_bonds_Å": {"C2–C5": 1.44, "Ru1–C7": 2.5, "C5–C7": 1.48, "Ru1–H8": 1.89, "C7–H8": 1.18, "Ru1–C10": 2.12, "Ru1–C12": 2.16, "C10–C12": 1.44, "C12–C14": 1.52, "C14–C17": 1.54, "Ru1–C20": 2.16, "C17–C20": 1.52, "Ru1–C22": 2.19, "C20–C22": 1.43, "C22–C24": 1.52, "C10–C27": 1.51, "C24–C27": 1.54}, "bader_charge_e": -0.38, "bader_charges_e": {"Ru1": 0.41, "C2": -0.24, "C5": -0.1, "C7": -0.24, "C10": -0.15, "C12": -0.11, "C14": 0.05, "C17": 0.06, "C20": -0.12, "C22": -0.11, "C24": 0.05, "C27": 0.05}, "work_function_eV": {"clean": 5.29, "with_it": 4.25}, "d_band_centre_of_the_bonded_atoms_when_clean_eV": -1.46, "largest_move_of_a_slab_atom_Å": 0.13, "wavenumbers_cm-1": "42 71 76 82 108 126 137 176 192 210 241 252 277 308 321 359 369 376 433 441 469 484 513 542 650 658 665 717 760 774 789 795 820 836 847 861 905 938 944 966 983 988 1017 1025 1061 1076 1089 1101 1119 1126 1139 1164 1169 1206 1215 1249 1264 1280 1302 1303 1313 1338 1343 1368 1370 1389 1416 1427 1435 1454 2151 2442 2534 2570 2620 2898 2900 2927 2944 2949 2951 2957 2984 2985 3002 3016 3020", "poses_and_their_eV_above_it_on_the_structures_mesh": [["Ru to 3 Ru; C to 2 Ru; H to 1 Ru; C to 1 Ru (×2)", 0.0], ["Ru to 3 Ru; C to 1 Ru (×2); C to 2 Ru; H to 1 Ru", 0.03], ["Ru to 3 Ru; C to 1 Ru (×2); H to 1 Ru (×3); C to 2 Ru", 0.12], ["Ru to 4 Ru; C to 3 Ru; C to 1 Ru (×2); H to 1 Ru", 0.18]], "structure_Å": "Ru1 0.00 0.00 2.09; C2 -2.85 2.77 1.86; H3 -3.70 3.28 2.33; H4 -2.95 1.64 1.98; C5 -1.53 3.30 2.12; H6 -1.45 4.21 2.72; C7 -0.31 2.47 1.93; H8 -0.12 1.74 2.82; H9 0.60 3.13 2.07; C10 -1.33 -1.55 2.66; H11 -2.25 -1.73 2.01; C12 -1.49 -0.46 3.58; H13 -2.36 0.18 3.43; C14 -0.96 -0.52 5.01; H15 -1.66 0.01 5.68; H16 -0.95 -1.57 5.36; C17 0.44 0.09 5.13; H18 0.99 -0.33 5.99; H19 0.35 1.17 5.33; C20 1.25 -0.07 3.85; H21 2.07 0.65 3.73; C22 1.42 -1.30 3.15; H23 2.35 -1.40 2.59; C24 0.80 -2.62 3.58; H25 1.44 -3.44 3.23; H26 0.79 -2.68 4.68; C27 -0.62 -2.84 3.03; H28 -0.55 -3.49 2.11; H29 -1.25 -3.44 3.71; Ru(s) -1.80 -1.08 0.10; Ru(s) 0.96 -1.11 0.01; Ru(s) -0.41 1.39 0.05; Ru(s) -3.19 1.28 0.02; Ru(s) -1.85 3.65 0.03"}, "run_times": ["a search for a fragment's poses with the learned potential PET-MAD (129 atoms): 1,295 s on 16 vCPUs (Intel Xeon).", "relaxations with a learned potential, and not DFT (129 atoms): 41 s on one shared H100.", "rev-vdW-DF2 relaxation of a slab, 5 runs (100 to 129 atoms): 82 to 1,343 s each on 16 vCPUs (AMD EPYC, Intel Xeon).", "rev-vdW-DF2 single point on a slab, with a search for lower electronic states, 2 runs (100 atoms): 47 to 779 s each on 16 vCPUs (AMD EPYC).", "r²SCAN+rVV10 single point on a slab, with a search for lower electronic states, 2 runs (100 to 129 atoms): 266 to 511 s each on 16 vCPUs (AMD EPYC, Intel Xeon).", "optB88-vdW single point on a slab, with a search for lower electronic states, 2 runs (100 to 129 atoms): 78 to 152 s each on 16 vCPUs (AMD EPYC).", "RPBE single point on a slab, with a search for lower electronic states, 2 runs (100 to 129 atoms): 54 to 157 s each on 16 vCPUs (AMD EPYC).", "a run of the DFT code that needed more memory (129 atoms): 727 s on 16 vCPUs (AMD EPYC).", "rev-vdW-DF2 single point on a slab, with a search for lower electronic states (129 atoms): 979 s on 32 vCPUs (Intel Xeon).", "rev-vdW-DF2 force constants of an adsorbate by finite differences in the DFT code, 5 runs (129 atoms): 1,207 to 4,272 s each on 16 vCPUs (AMD EPYC, Intel Xeon)."]}